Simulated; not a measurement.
{"material": "amorphous SiO₂/largely crystalline HfO₂ with an oxide layer of 75% La and 25% Hg", "family": "dipole layers between amorphous silica and largely crystalline hafnia", "design": {"dopant": "La", "codopant": "Hg", "share": 25}, "added_cations_1e14_per_cm2": {"Hg": 1.81, "La": 5.44}, "method": "Learned potentials made this structure. NEP89 quenched the two films, and PET-MAD relaxed them, and then, with every mass set to 25 u, melted the middle of the stack at 5000 K, held it at 3200 K for 4.5 ps, cooled it to 1400 K in 9 ps and then to 100 K, and relaxed it. r²SCAN at 500 eV (PAW, Γ point, dipole correction) then relaxed it for up to 12 steps, towards 0.12 eV/Å. Atoms tagged 0 stayed where the potentials put them, and those tagged 2 moved as one body. The undoped stacks' and crystalline oxides' values were calculated beforehand in the DFT code, with the same PAW files. A threshold shift is the vacuum step of a blank, which is the same stack with a layer of HfO₂, less this stack's.", "check_against_measurements": "This method missed its check: for six elements, differences between mean shifts were 0.32 V off, where 0.25 was allowed and predicting no change gives 0.44. That supports a large change's direction, and not its size. The other quantities are unchecked. No measured shift was compared for Hg.", "limits": "There is no silicon channel, gate metal or fixed charge, and the layer was put at the interface by hand. The potentials have no explicit long-range electrostatics. PET-MAD's energies favour large dipoles more than r²SCAN's do, so it probably exaggerates differences between layers. The slab's free faces can set its gap. The melt's height is fixed by an assumed volume for each oxide, which the added thickness mostly repeats.", "note": "This is one small glass. Its step scatters from glass to glass by 0.6 to 1.2 V, depending on the layer, so only the mean of many is a prediction. A state's shares are as the DFT code divides it among the atoms, and another division would give other shares.", "zero_of_the_shifts": "The blank only adds HfO₂ to HfO₂, which should shift nothing, yet its vacuum step lies 0.26 ± 0.05 V from that of the stack with no layer, for an unknown cause. So the zero of these shifts is unsure by about that much, and those from the blank were mostly more negative than the measured ones.", "threshold_shift_of_all_cells_V": {"mean": -0.756, "standard_error": 0.068, "cells": 102, "mean_from_the_stack_with_no_layer": -0.483}, "r2SCAN": {"vacuum_step_hafnia_less_silica_eV": -0.099, "slab_gap_eV": 1.549, "highest_filled_state_shares": {"Si": 0.0, "O": 0.95, "Hf": 0.04, "La": 0.0, "Hg": 0.0}, "lowest_empty_state_shares": {"Si": 0.03, "O": 0.47, "Hf": 0.01, "La": 0.01, "Hg": 0.47}, "threshold_shift_V": -1.876, "largest_force_left_eV_per_angstrom": 0.52, "dopants": {"Hg": {"effective_coordination_number": 2.37, "oxygen_bond_angstrom": 2.079, "share_of_its_oxygens_on_Si": 0.8, "share_of_its_oxygens_on_Hf": 0.2}, "La": {"effective_coordination_number": 5.18, "oxygen_bond_angstrom": 2.4, "share_of_its_oxygens_on_Si": 0.59, "share_of_its_oxygens_on_Hf": 0.56}}, "Si_O_Si_bridges": 39, "oxygens_on_one_Si": 18, "O_O_bonds": 0}, "structure_from_the_learned_potentials": {"cell_angstrom": [10.5, 10.5, 30.0], "elements": "Si Si O O O Si O Si Si O O Si O O Si O O O O O O Si O O Si Si Si Si O O O Si O O O O Si O Si O O O O O Si O O O Si O O Si O Si O O Si O O O Si O Si O O O O O Si O Si O O O O Hf O Hf O Hf O O Hf O Hf Hf O O Hf O O O Hf O Hf O Hf O O O Hf O Hf O Hf Hf O Hf O O O O O O O O O O O O Hf O O O O Hf Hf O O Hf O O O Hf Hf Hf O Hf O O Hf O O O O La O O La O La Hg O O La La O O O La O Hg O", "tags": "0110110001000111101101101011110110011101111111001001001110100000110001002121111122221222211212122111112211122121112121212212121212222122211122111111111111111111111", "positions_angstrom": [[5.265, 9.789, 6.48], [7.272, 5.954, 9.402], [5.244, 8.506, 17.103], [4.364, 3.748, 6.885], [8.378, 5.415, 10.479], [3.913, 7.782, 16.491], [2.082, 4.79, 7.535], [4.171, 7.804, 8.493], [0.012, 1.104, 7.207], [9.351, 8.148, 10.022], [4.382, 6.175, 8.213], [0.307, 8.926, 6.215], [2.952, 1.602, 7.69], [3.683, 3.446, 16.602], [9.212, 0.099, 13.216], [8.018, 4.883, 13.21], [4.022, 4.415, 14.184], [5.263, 8.869, 7.857], [1.212, 8.2, 11.126], [7.647, 0.434, 13.439], [6.665, 4.502, 9.005], [10.126, 8.082, 11.425], [1.838, 2.958, 9.411], [0.81, 10.486, 6.318], [0.938, 1.894, 13.358], [8.231, 9.89, 6.452], [0.556, 1.521, 16.409], [2.817, 7.955, 11.324], [4.117, 6.174, 16.219], [2.654, 0.681, 10.376], [0.596, 0.721, 8.705], [9.24, 4.072, 10.191], [3.669, 8.548, 15.032], [3.448, 6.298, 5.844], [4.139, 8.991, 5.554], [5.753, 3.343, 11.271], [3.049, 0.375, 11.989], [8.124, 2.822, 10.0], [2.056, 1.378, 9.023], [4.259, 1.302, 12.477], [10.052, 4.082, 11.584], [1.777, 2.977, 12.562], [6.28, 6.956, 10.123], [9.532, 4.974, 16.438], [9.537, 5.157, 12.731], [1.812, 5.074, 15.795], [1.498, 8.148, 5.424], [10.365, 4.466, 9.012], [0.27, 5.373, 15.436], [6.758, 9.815, 5.793], [2.825, 8.132, 7.635], [6.437, 3.159, 9.828], [8.307, 6.558, 8.304], [2.994, 7.885, 6.027], [3.697, 8.078, 9.977], [1.803, 0.481, 13.095], [3.436, 4.749, 15.683], [8.932, 0.849, 6.844], [9.59, 9.395, 12.195], [9.318, 9.075, 5.526], [3.603, 5.219, 7.105], [0.397, 2.699, 7.096], [4.455, 2.186, 7.491], [5.073, 0.924, 6.654], [3.048, 6.551, 12.038], [0.07, 4.832, 13.929], [5.297, 2.321, 8.89], [10.45, 8.149, 7.634], [1.056, 3.74, 8.205], [9.813, 6.747, 12.299], [9.045, 8.014, 8.463], [8.076, 9.159, 7.885], [2.136, 5.732, 24.516], [1.6, 0.268, 16.347], [9.131, 5.732, 24.513], [9.235, 8.606, 19.224], [1.145, 2.421, 17.647], [3.917, 6.031, 20.482], [9.767, 10.101, 14.649], [7.37, 0.773, 20.31], [9.124, 2.922, 24.572], [2.13, 0.481, 24.522], [0.382, 1.773, 24.15], [0.386, 0.52, 22.567], [8.667, 7.05, 16.567], [9.138, 9.611, 23.053], [9.136, 0.483, 24.524], [0.381, 3.246, 22.764], [3.883, 7.021, 24.148], [7.153, 4.6, 18.818], [3.981, 2.125, 18.854], [5.633, 8.171, 24.575], [7.508, 5.914, 20.348], [5.629, 0.481, 24.509], [2.079, 8.503, 19.193], [7.391, 0.514, 22.566], [2.134, 4.359, 23.045], [9.125, 7.164, 20.704], [2.2, 4.581, 20.912], [1.979, 1.919, 20.353], [5.623, 3.358, 19.34], [5.577, 9.892, 20.847], [9.128, 4.357, 23.047], [7.369, 5.768, 22.566], [0.361, 5.932, 20.441], [3.861, 0.765, 20.444], [3.949, 4.67, 19.005], [5.626, 4.361, 23.049], [2.136, 2.924, 24.573], [5.842, 7.132, 20.468], [2.133, 8.174, 24.574], [0.386, 7.356, 18.917], [2.209, 9.868, 20.919], [6.989, 1.96, 18.65], [7.388, 8.492, 22.763], [5.783, 1.158, 15.491], [5.628, 5.729, 24.527], [9.104, 9.881, 20.925], [3.871, 0.512, 22.561], [9.221, 1.787, 20.129], [5.634, 9.603, 23.045], [5.626, 2.922, 24.573], [7.87, 7.101, 18.49], [3.884, 8.488, 22.756], [7.372, 9.752, 18.903], [3.878, 1.772, 24.142], [2.254, 3.491, 19.04], [3.88, 3.236, 22.748], [5.656, 4.629, 20.959], [7.382, 7.021, 24.15], [0.386, 8.492, 22.753], [0.388, 5.769, 22.561], [7.376, 3.242, 22.754], [0.352, 0.7, 20.502], [0.386, 7.025, 24.144], [2.135, 9.61, 23.047], [3.887, 5.765, 22.564], [5.549, 8.645, 19.136], [0.829, 2.235, 14.947], [3.866, 7.455, 19.062], [7.379, 1.775, 24.144], [9.138, 8.172, 24.576], [2.102, 7.1, 20.719], [9.122, 4.636, 20.886], [9.471, 1.417, 16.733], [3.894, 1.099, 16.717], [3.885, 10.019, 18.862], [2.448, 8.184, 17.129], [9.103, 3.326, 18.28], [10.473, 6.986, 15.418], [1.229, 8.905, 15.083], [6.724, 6.388, 12.282], [9.369, 8.796, 17.14], [5.64, 1.913, 20.798], [3.409, 4.279, 12.006], [6.126, 2.178, 13.459], [3.351, 9.273, 12.146], [9.957, 1.495, 12.795], [7.483, 7.956, 15.405], [7.744, 10.235, 16.054], [0.443, 9.91, 19.026], [5.18, 7.769, 13.75], [0.562, 4.598, 18.944]]}, "structure_after_r2SCAN": {"cell_angstrom": [10.5, 10.5, 30.0], "elements": "Si Si O O O Si O Si Si O O Si O O Si O O O O O O Si O O Si Si Si Si O O O Si O O O O Si O Si O O O O O Si O O O Si O O Si O Si O O Si O O O Si O Si O O O O O Si O Si O O O O Hf O Hf O Hf O O Hf O Hf Hf O O Hf O O O Hf O Hf O Hf O O O Hf O Hf O Hf Hf O Hf O O O O O O O O O O O O Hf O O O O Hf Hf O O Hf O O O Hf Hf Hf O Hf O O Hf O O O O La O O La O La Hg O O La La O O O La O Hg O", "tags": "0110110001000111101101101011110110011101111111001001001110100000110001002121111122221222211212122111112211122121112121212212121212222122211122111111111111111111111", "positions_angstrom": [[5.265, 9.789, 6.48], [7.34, 5.902, 9.426], [6.019, 8.497, 16.881], [4.364, 3.748, 6.885], [8.458, 5.338, 10.454], [4.603, 7.702, 16.497], [2.082, 4.79, 7.535], [4.171, 7.804, 8.493], [0.012, 1.104, 7.207], [9.383, 8.169, 10.025], [4.382, 6.175, 8.213], [0.307, 8.926, 6.215], [2.952, 1.602, 7.69], [4.031, 3.463, 16.643], [9.666, 0.036, 13.198], [8.341, 5.159, 13.422], [4.709, 4.226, 14.187], [5.263, 8.869, 7.857], [1.433, 8.023, 10.82], [8.08, 0.256, 13.4], [6.665, 4.502, 9.005], [10.387, 8.036, 11.285], [1.821, 2.945, 9.409], [0.81, 10.486, 6.318], [1.271, 1.976, 13.256], [8.231, 9.89, 6.452], [1.255, 1.59, 16.259], [2.984, 7.873, 11.304], [4.733, 6.09, 16.184], [2.744, 0.633, 10.319], [0.596, 0.721, 8.705], [9.294, 3.983, 10.176], [4.42, 8.343, 14.874], [3.448, 6.298, 5.844], [4.139, 8.991, 5.554], [5.974, 3.318, 11.28], [3.25, 0.314, 11.883], [8.186, 2.765, 9.867], [2.056, 1.378, 9.023], [4.576, 1.095, 12.316], [10.008, 3.94, 11.621], [2.046, 3.009, 12.336], [6.4, 6.86, 10.327], [10.262, 5.104, 16.35], [9.82, 5.168, 12.709], [2.459, 5.14, 15.371], [1.498, 8.148, 5.424], [10.365, 4.466, 9.012], [0.892, 5.43, 15.217], [6.758, 9.815, 5.793], [2.825, 8.132, 7.635], [6.502, 3.114, 9.776], [8.307, 6.558, 8.304], [2.994, 7.885, 6.027], [3.924, 8.067, 10.014], [2.103, 0.555, 13.043], [4.033, 4.7, 15.612], [8.932, 0.849, 6.844], [10.099, 9.349, 12.171], [9.318, 9.075, 5.526], [3.603, 5.219, 7.105], [0.397, 2.699, 7.096], [4.455, 2.186, 7.491], [5.073, 0.924, 6.654], [3.261, 6.521, 12.089], [0.442, 4.802, 13.791], [5.297, 2.321, 8.89], [10.45, 8.149, 7.634], [1.056, 3.74, 8.205], [10.106, 6.672, 12.117], [9.045, 8.014, 8.463], [8.076, 9.159, 7.885], [3.044, 5.735, 24.326], [2.246, 0.33, 16.035], [10.04, 5.735, 24.323], [10.11, 8.598, 19.057], [1.88, 2.324, 17.57], [4.791, 6.009, 20.274], [10.324, 10.14, 14.612], [8.266, 0.757, 20.158], [10.033, 2.925, 24.382], [3.038, 0.484, 24.332], [1.291, 1.776, 23.96], [1.295, 0.523, 22.377], [9.38, 7.088, 16.382], [10.046, 9.614, 22.863], [10.044, 0.486, 24.334], [1.29, 3.249, 22.574], [4.792, 7.024, 23.958], [8.036, 4.599, 18.661], [4.916, 2.087, 18.676], [6.541, 8.174, 24.386], [8.363, 5.918, 20.193], [6.537, 0.484, 24.319], [2.935, 8.532, 19.058], [8.299, 0.517, 22.376], [3.042, 4.362, 22.855], [9.984, 7.162, 20.504], [3.112, 4.598, 20.689], [2.888, 1.918, 20.123], [6.537, 3.329, 19.196], [6.463, 9.873, 20.634], [10.037, 4.36, 22.857], [8.278, 5.771, 22.376], [1.275, 5.935, 20.253], [4.755, 0.772, 20.297], [4.907, 4.631, 18.832], [6.535, 4.364, 22.859], [3.044, 2.927, 24.383], [6.655, 7.134, 20.271], [3.042, 8.177, 24.384], [1.256, 7.373, 18.75], [3.083, 9.886, 20.733], [7.901, 1.914, 18.469], [8.296, 8.495, 22.574], [6.338, 1.106, 15.469], [6.537, 5.732, 24.337], [9.977, 9.875, 20.713], [4.78, 0.515, 22.371], [10.103, 1.794, 20.024], [6.542, 9.606, 22.855], [6.534, 2.925, 24.383], [8.634, 7.122, 18.302], [4.793, 8.491, 22.566], [8.211, 9.746, 18.687], [4.787, 1.775, 23.952], [3.172, 3.502, 18.776], [4.789, 3.239, 22.558], [6.572, 4.637, 20.778], [8.291, 7.024, 23.96], [1.295, 8.495, 22.564], [1.296, 5.772, 22.371], [8.284, 3.245, 22.564], [1.262, 0.72, 20.322], [1.294, 7.028, 23.954], [3.043, 9.613, 22.857], [4.796, 5.768, 22.375], [6.413, 8.618, 18.96], [1.342, 2.389, 14.829], [4.701, 7.385, 18.688], [8.287, 1.778, 23.954], [10.047, 8.174, 24.386], [3.026, 7.129, 20.534], [10.034, 4.645, 20.633], [10.183, 1.514, 16.64], [4.48, 0.924, 16.716], [4.723, 9.975, 18.718], [3.168, 8.348, 16.938], [10.005, 3.398, 18.264], [11.133, 7.04, 15.134], [1.924, 8.95, 14.792], [7.145, 6.348, 12.229], [10.119, 8.79, 16.954], [6.553, 1.903, 20.649], [3.774, 4.295, 12.078], [6.446, 1.905, 13.364], [3.371, 9.189, 12.182], [10.276, 1.505, 12.779], [8.297, 7.972, 15.024], [8.499, 10.506, 16.234], [1.31, 9.918, 18.834], [6.379, 8.127, 14.443], [1.525, 4.665, 18.702]]}, "run_times": ["melt and quench of 2 cells with the learned potential PET-MAD, 64 runs (163 atoms): 2,840 to 6,545 s each on 4 vCPUs (AMD EPYC, Intel Xeon).", "r²SCAN relaxation, 112 runs (163 atoms): 130 to 1,193 s each on 16 vCPUs (AMD EPYC, Intel Xeon).", "HSE06 single point, 4 runs (163 atoms): 837 to 1,008 s each on 16 vCPUs (Intel Xeon)."]}